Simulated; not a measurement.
{"formula": "Ag2CdGeS4", "space_group": "Pna2_1", "property": "elastic stiffness", "method": {"name": "r²SCAN, from the stresses under strains of about 1% with the atoms relaxed, at 0 K", "program": "dft", "known_error": "In our tests of r²SCAN on semiconductors and insulators without moments, the bulk modulus was typically 6% from the measured one (167 crystals), and the shear modulus 4%, mostly too high (57)."}, "notes": ["The constants are the independent ones, in Voigt's notation, with x along a and y in the plane of a and b.", "The first three moduli are a polycrystal's, as Hill's means of Reuss's and Voigt's bounds, and they give the sound speeds and the Debye temperature. The hydrostatic bulk modulus is a single crystal's, in the limit of zero pressure. The minimum conductivity is Cahill's estimate of what vibrations alone would carry in the same solid fully disordered, at high temperature, and isn't the crystal's.", "An elastically stable crystal can still have unstable vibrations.", "The remaining notes are on the crystal's structure and ground state.", "r²SCAN puts Cu's and Ag's filled d levels too high, so such a compound's gap is typically 0.6 to 1.1 eV too narrow, and can close."], "values": {"bulk_modulus_GPa": 58.6, "shear_modulus_GPa": 15.6, "young_modulus_GPa": 43.0, "poisson_ratio": 0.38, "elastically_stable": true, "elastic_constants_GPa": {"C11": 81.3, "C12": 48.6, "C13": 47.1, "C22": 75.1, "C23": 42.6, "C33": 96.6, "C44": 14.4, "C55": 13.0, "C66": 14.1}, "density_g_per_cm3": 4.76, "hydrostatic_bulk_modulus_GPa": 58.3, "bulk_modulus_bounds_GPa": [58.3, 58.8], "shear_modulus_bounds_GPa": [15.2, 15.9], "universal_anisotropy_index": 0.25, "bulk_over_shear_modulus": 3.76, "young_moduli_along_x_y_z_GPa": [44.6, 43.0, 64.8], "linear_compressibilities_along_x_y_z_per_TPa": [5.3, 7.31, 4.55], "longitudinal_sound_speed_km_per_s": 4.08, "transverse_sound_speed_km_per_s": 1.81, "mean_sound_speed_km_per_s": 2.04, "debye_temperature_K": 214, "minimum_lattice_thermal_conductivity_W_per_m_K": 0.53}, "measured": ["Measured: density 4.827 g/cm³ (orthorhombic, Pna2_1, X-ray density)."], "structure": {"cell": {"a": 13.821, "b": 8.041, "c": 6.639}, "sites": [["Ag", "4a", 0.0758, 0.2413, 0], ["Ag", "4a", 0.1604, 0.9995, 0.482], ["Cd", "4a", 0.1583, 0.4877, 0.4908], ["Ge", "4a", 0.0902, 0.7424, 0.9971], ["S", "4a", 0.0606, 0.2417, 0.615], ["S", "4a", 0.092, 0.7455, 0.6621], ["S", "4a", 0.164, 0.5132, 0.1074], ["S", "4a", 0.1648, 0.973, 0.1041]], "relaxed_in": "r²SCAN", "starting_structure": "a calculated one from the Materials Project"}, "ground_state": {"method": "r²SCAN", "program": "dft", "energy_above_hull_meV_per_atom": 0, "magnetic_order": "none"}, "run_times": {"this_property": ["r²SCAN relaxation in a fixed cell for the elastic constants, 7 runs (32 atoms, 36 k-points): from 47 s (3 steps) to 98 s (5 steps) on 16 vCPUs (AMD EPYC), summing to 9.8 min."]}}